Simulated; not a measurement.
{"formula": "AgGaSe2", "space_group": "I-42d", "property": "point defect", "of": {"defect": "Si on Ga's site"}, "method": {"name": "r²SCAN+rVV10 supercell at one k-point, searched from several starting structures in PBEsol, corrected for its size, and set against HSE06's band edges", "program": "VASP 6.6.1, with our DFT code for the band edges and the permittivity, and pydefect 0.10.1 for the correction"}, "notes": ["Charges from +1 to −1 were calculated, in a supercell of 48 atoms whose images lie 10.9 Å apart. There, at one mean-value k-point, away from Γ, VASP relaxed twelve defect structures with PBEsol, and then, with r²SCAN+rVV10, the best at each charge that the defect held. A relaxation stops, often at its first step in the second functional, once it is predicted to gain under 4 meV more in the first or 8 meV in the second, and that gain is counted. One that runs out of steps may have up to 50 meV left. The size correction (after Kumagai and Oba) uses a static permittivity of 10.4.", "Only the nearest neighbours are listed, so longer bonds may be left out.", "The remaining notes are on the crystal's structure and ground state.", "r²SCAN+rVV10 puts Cu's and Ag's filled d levels too high, so such a compound's gap is typically 0.6 to 1.1 eV too narrow, and can close."], "values": {"host_band_gap_eV": 1.44, "stable_charges": [1, 0], "transition_levels": [{"charges": "+1/0", "above_valence_band_eV": 1.42, "below_conduction_band_eV": 0.01, "kind": "shallow donor"}], "formation_energy_with_fermi_level_at_valence_band_top_eV": {"+1": -0.28, "0": 1.15, "-1": 3.13}, "formation_energy_with_fermi_level_in_mid_gap_eV": 0.44, "growth_for_these_energies": {"favours_the_defect": "most", "chemical_potentials_from_elements_at_0_K_eV": {"Si": -0.2, "Ga": -0.69}, "in_equilibrium_with": ["elemental Ag", "solid AgGaSiSe₄ from our own calculations"]}}, "structure": {"cell": {"a": 5.989, "c": 10.916}, "sites": [["Ag", "4a", 0, 0, 0], ["Ga", "4b", 0, 0, 0.5], ["Se", "8d", 0.2813, 0.25, 0.125]], "relaxed_in": "r²SCAN+rVV10", "starting_structure": "a calculated one from the Open Quantum Materials Database"}, "ground_state": {"method": "r²SCAN+rVV10", "program": "our DFT code", "energy_above_hull_meV_per_atom": 0, "magnetic_order": "none"}, "notes_on_the_results": {"notes": ["Aligned by the mean electrostatic potential, HSE06's valence-band top lies 0.35 eV below r²SCAN+rVV10's, and its conduction-band bottom 0.27 eV above r²SCAN+rVV10's, whose gap is 0.82 eV with the supercell's settings. Unless it is said below, a deep level stays put while those edges move, so its depth changes by that edge's shift.", "The level (+1/0) is shallow: no deeper state of its electron was found by a search that began in PBEsol, and a hydrogen-like model with a calculated band mass of 0.12 free-electron masses binds it by roughly 0.015 eV. No negative state was found to be stable in the gap (though the crossing (+1/−1) lies only 0.27 eV inside the conduction band).", "At a charge of +1, it has 4 Se at 2.31 Å, where Ga had 4 Se at 2.41 Å.", "At a charge of −1 it or the atoms near it can rearrange, but the best such structure that was found misses being stable by 0.55 eV where it comes nearest: it has 3 Se at 2.44 to 2.48 Å and 2 Ag at 2.73 to 2.76 Å, where Ga had 4 Se at 2.41 Å (of which 1 Se is now 3.81 Å away), and lies 1.7 Å off the site.", "With the Fermi level less than 0.28 eV above the valence-band top its energy is below zero, so it would form until it had pushed the Fermi level back.", "The remaining notes are on the crystal's structure and ground state.", "The crystal's relaxation began in space group Cc with 8 atoms in the primitive cell, and ended within 0.03 Å of the higher symmetry of space group I-42d.", "An estimate puts this formula's other structure higher. It rests on a stored DFT result in our DFT code's r²SCAN+rVV10."], "on_the_method": {"known_error": "Twenty donors' levels were 0.15 eV from measured ones on average, but the seven deeper than 0.1 eV were 0.4 off and the worst 1.4; formation energies were 0.5 eV off for Schottky and Frenkel pairs, nearly all in halides, and a like calculation of neutral oxygen vacancies was 0.8 eV off."}}, "run_times": {"this_property": ["Our DFT code, r²SCAN single point, 2 runs (8 atoms): 10 s (60 k-points) and 26 s (200 k-points) on 4 vCPUs (AMD EPYC).", "Our DFT code, r²SCAN single point with band energies (8 atoms, 120 k-points, bands at 172 k-points): 15 s on 16 vCPUs (AMD EPYC).", "Our DFT code, r²SCAN single point with band energies, 2 runs (8 atoms): 17 s (5×5×5 k-mesh, bands at 4 k-points) and 19 s (120 k-points, bands at 5 k-points) on 4 vCPUs (AMD EPYC).", "Our DFT code, HSE06 single point with band energies (8 atoms, 75 k-points, bands at 3 k-points): 1.8 min on 16 vCPUs (AMD EPYC).", "Our DFT code, r²SCAN DFPT Γ-point phonons, permittivity and Born charges with their ground state (8 atoms, 120 k-points, further k-points of its own for the field's response): 1.8 min on 16 vCPUs (AMD EPYC).", "pydefect, finite-size charge corrections, 12 runs: 2 to 3 s each on 4 vCPUs, summing to 28 s.", "Its runs, timed or not, include those on the perfect crystal, and any on an element, but not those behind its hull of competing phases."]}}